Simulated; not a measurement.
{"formula": "GeS2", "space_group": "P2_1/c", "property": "band gap", "method": {"name": "HSE06, without phonons or spin–orbit coupling, but for the values that name the coupling", "program": "dft", "known_error": "In our tests on 150 semiconductors to which it gave 1 to 4 eV, HSE06 missed the measured gap by 0.3 eV on average, and was up to about 1 eV too narrow in ionic ones."}, "notes": ["The remaining notes are on the crystal's structure and ground state.", "A real form can lie above another if it is made at high pressure or temperature. DFT can also misrank two forms, as r²SCAN puts rutile above anatase, and hcp Co above bcc."], "caution": "The crystal's structure or ground state is in some doubt; see the notes after the results.", "structure": {"cell": {"a": 6.719, "b": 16.123, "c": 11.445, "beta": 90.79}, "sites": [["Ge", "4e", 0.1576, 0.1527, 0.279], ["Ge", "4e", 0.1734, 0.6925, 0.7761], ["Ge", "4e", 0.329, 0.1516, 0.7208], ["Ge", "4e", 0.34, 0.5025, 0.7045], ["S", "4e", 0.0732, 0.1691, 0.5998], ["S", "4e", 0.1686, 0.6772, 0.2133], ["S", "4e", 0.1763, 0.6091, 0.622], ["S", "4e", 0.2213, 0.0364, 0.3779], ["S", "4e", 0.2727, 0.1129, 0.1053], ["S", "4e", 0.3294, 0.2442, 0.8633], ["S", "4e", 0.3332, 0.0257, 0.8005], ["S", "4e", 0.4202, 0.6677, 0.9019]], "relaxed_in": "r²SCAN+rVV10", "starting_structure": "a measured one from the Crystallography Open Database"}, "values": {"band_gap_eV": 3.47, "gap_type": "direct", "valence_top_at": "Γ", "conduction_bottom_at": "Γ", "least_direct_gap_eV": 3.47, "band_gap_with_spin_orbit_eV": 3.46}, "measured": ["Measured on GeS2 (phase not stated): band gap 3.4 eV.", "Measured on GeS2 (amorphous): optical gap 3.07 eV (298 K, Tauc gap)."], "ground_state": {"method": "r²SCAN+rVV10", "program": "dft", "energy_above_hull_meV_per_atom": 8, "band_gap_eV": 2.72, "magnetic_order": "none"}, "notes_on_the_results": {"notes": ["The gap with spin–orbit coupling is HSE06's, less the 0.01 eV that the coupling takes from the gap in r²SCAN on this structure.", "The remaining notes are on the crystal's structure and ground state.", "The crystal lies 8 meV per atom above another structure of this formula, a measured one (COD 1528803) in space group I-42d, whose strongest bonds, judged by their lengths, form a three-dimensional network."]}, "run_times": {"this_property": ["HSE06 single point with band energies (48 atoms, 4 k-points, bands at 2 k-points): 3.1 min on 32 vCPUs (AMD EPYC).", "r²SCAN single point, 2 runs (48 atoms): 11 s (8 k-points) and 22 s (36 k-points) on 16 vCPUs (AMD EPYC).", "r²SCAN single point with band energies, 2 runs (48 atoms, 8 k-points): 35 s (bands at 15 k-points) and 69 s (bands at 37 k-points) on 16 vCPUs (AMD EPYC).", "r²SCAN+SOC single point with band energies (48 atoms, 8 k-points, with a search for the band edges over many further k-points): 2.0 h on 16 vCPUs (AMD EPYC).", "Together these used 34 vCPU-hours.", "Of these, the runs added for a study of the band edges with spin–orbit coupling (methods run: r²SCAN, r²SCAN+SOC) used 33 vCPU-hours.", "A calculation may also rest on runs that weren't added for it."]}}